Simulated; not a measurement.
{"formula": "K4GeBr6", "space_group": "P4/mnc", "property": "spin–orbit splittings at the band edges", "method": {"name": "r²SCAN with spin–orbit coupling", "program": "dft", "known_error": "In our tests on 11 semiconductors with no atom heavier than tellurium, r²SCAN's split-off energies were typically 5% under the measured ones (in Carrier and Wei, arXiv:cond-mat/0403409), while its gaps are usually too narrow, and its spin splittings have had only one test against measurement (Sakano et al., arXiv:1205.3005)."}, "notes": ["The bands, and so the gap, were made self-consistent with spin–orbit coupling, with no atom moved.", "The crystal has an inversion, which with time reversal keeps every level twofold, so no band's spins are split.", "The remaining notes are on the crystal's structure and ground state.", "The gap of a halide in r²SCAN+rVV10 is typically 25 to 35% too narrow, by our tests."], "values": {"r²SCAN_gap_without_the_coupling_eV": 3.39, "r²SCAN_gap_with_the_coupling_eV": 3.34, "valence_top_at": "A", "conduction_bottom_at": "Γ", "valence_spin_splitting_meV": 0, "valence_spin_splitting_coefficient_α_eV_Å": 0, "conduction_spin_splitting_meV": 0, "conduction_spin_splitting_coefficient_α_eV_Å": 0}, "structure": {"cell": {"a": 8.699, "c": 9.18}, "sites": [["K", "8g", 0.1614, 0.6614, 0.25], ["Ge", "2a", 0, 0, 0], ["Br", "4e", 0, 0, 0.3002], ["Br", "8h", 0.1115, 0.3111, 0]], "relaxed_in": "r²SCAN+rVV10", "starting_structure": "a calculated one from the Alexandria database"}, "ground_state": {"method": "r²SCAN+rVV10", "program": "dft", "energy_above_hull_meV_per_atom": 24, "magnetic_order": "none"}, "notes_on_the_results": {"notes": ["Without the coupling, neither edge is a threefold level that lies clear of the other bands, so no split-off energy is given."]}, "run_times": {"this_property": ["r²SCAN single point, 2 runs (22 atoms): 13 s (3×3×3 k-mesh) and 47 s (54 k-points) on 4 vCPUs (Intel Xeon).", "r²SCAN single point with band energies, 2 runs (22 atoms, 3×3×3 k-mesh): 23 s (bands at 53 k-points) and 25 s (bands at 60 k-points) on 16 vCPUs (Intel Xeon).", "r²SCAN+SOC single point with band energies (22 atoms, 3×3×3 k-mesh, with a search for the band edges over many further k-points): 30 s on 16 vCPUs (Intel Xeon).", "Together these used 25 vCPU-minutes."]}}